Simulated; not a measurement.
{"material": "amorphous In₀.₇Ca₀.₃O₁.₃₅ on 4H-SiC", "family": "amorphous insulators on GaN and silicon carbide", "design": {"channel": "4H-SiC", "host": "In", "guest": "Ca", "share": 0.3, "nitrogen": 0}, "what": "one cell of amorphous In₀.₇Ca₀.₃O₁.₃₅", "formula": "Ca15In34O66", "method": "Quenched from the melt with the learned potential PET-MAD, which also gave the vibrations, and relaxed with its cell in r²SCAN (our DFT code). The gap with vibrations is from one snapshot, so its difference from the gap at rest is noisy. A gap is at Γ. It passes over one filled level for every 20 anions, and up to as many empty ones that are spread over fewer than ten atoms. The optical permittivity is from r²SCAN in VASP.", "check_against_measurements": {"summary": "Barriers for holes were compared with 18 photoemission values from three groups, mostly of simple oxides on GaN. A change of insulator within one group's values was 0.63 eV off, against 1.03 eV for predicting no change, but among the metal oxides alone it was hardly better than predicting no change. Barriers for electrons failed the same check (1.6 eV off, no better than no change), and oxynitrides, the interface's own dipole and the other properties are unchecked.", "properties": {"barrier for holes": {"bar": "missed, with an error in a change of 0.63 eV, where 0.5 was allowed and predicting no change gives 1.03", "least_change_taken_as_resolved": "0.65 eV"}}, "failed": {"barrier for electrons": "an error in a change of 1.63 eV, against a bar of 0.50 and 1.60 for predicting no change"}}, "known_limit": "Against 12 measured cases on GaN and SiC, ten of this method's conduction edges were within about 0.8 eV, as often high as low. MgO's was about 3 eV too low, and that of an oxide of Al and Ti 1.5 eV too high. So a change in the barrier for electrons between insulators was no better than predicting none.", "caveats": ["By our own rule, a cell is partly crystallised if its cations' strongest Bragg peak is over half a perfect crystal's. Glassy ones have 0.15 to 0.4 of it, and some lie between.", "The hybrid's gaps of these glasses can miss those of real films by about 2 eV either way. Silica's is 9.9 eV against a measured 8.9 (Afanas'ev and Stesmans, 2000), and MgO's barriers on GaN are 2.3 eV for holes and 0.1 for electrons, against a measured 1.2 and 2.8 (Supardan and colleagues, 2019)."], "quench_ps": 14.7, "partly_crystallised": false, "density_g_cm3": 5.469, "optical_permittivity_zz": 4.028, "gap_ev": {"r2scan": 1.675, "hse06": 2.626, "dielectric_dependent_pbe0": 3.33, "dielectric_dependent_pbe0_with_vibrations": 3.073}, "cations": {"Ca": {"anions_around": 5.667, "median_bond_angstrom": 2.388}, "In": {"anions_around": 5.206, "median_bond_angstrom": 2.145}}, "largest_force_left_ev_angstrom": 0.011, "structure_from_learned_potential": {"lattice_angstrom": [[11.949, 0.0, 0.0], [0.0, 11.949, 0.0], [0.0, 0.0, 11.949]], "sites_fractional": [["Ca", 0.072, 0.4171, 0.5566], ["O", 0.5379, 0.9055, 0.2802], ["O", 0.7295, 0.4372, 0.2412], ["O", 0.8685, 0.8482, 0.8836], ["O", 0.0136, 0.7423, 0.6507], ["O", 0.1816, 0.278, 0.1619], ["Ca", 0.2025, 0.6698, 0.0025], ["Ca", 0.6038, 0.5698, 0.3221], ["O", 0.0305, 0.1446, 0.2542], ["In", 0.4242, 0.657, 0.603], ["O", 0.7361, 0.2657, 0.834], ["O", 0.9754, 0.4695, 0.2367], ["In", 0.7458, 0.985, 0.5973], ["In", 0.7749, 0.3507, 0.6746], ["In", 0.7735, 0.1327, 0.1054], ["O", 0.635, 0.4537, 0.7169], ["O", 0.5182, 0.1975, 0.8905], ["In", 0.4386, 0.9914, 0.6097], ["In", 0.856, 0.4497, 0.3761], ["O", 0.0341, 0.635, 0.8984], ["In", 0.9303, 0.7324, 0.0009], ["Ca", 0.2484, 0.0968, 0.2342], ["O", 0.122, 0.5152, 0.723], ["O", 0.7046, 0.7425, 0.3002], ["Ca", 0.4061, 0.7959, 0.1713], ["In", 0.3759, 0.1437, 0.795], ["O", 0.1473, 0.7457, 0.3724], ["O", 0.4968, 0.1618, 0.66], ["O", 0.4321, 0.1415, 0.2096], ["O", 0.5324, 0.7144, 0.7264], ["O", 0.8883, 0.2663, 0.0977], ["O", 0.5852, 0.5416, 0.9661], ["In", 0.9483, 0.5219, 0.8002], ["O", 0.4896, 0.423, 0.3512], ["In", 0.4347, 0.7998, 0.8455], ["In", 0.2156, 0.1184, 0.512], ["O", 0.9188, 0.9829, 0.6974], ["O", 0.3926, 0.8125, 0.5291], ["O", 0.3797, 0.493, 0.6269], ["In", 0.5712, 0.3205, 0.2354], ["Ca", 0.2701, 0.3167, 0.0024], ["O", 0.8895, 0.6134, 0.4258], ["In", 0.8955, 0.2628, 0.9114], ["O", 0.6419, 0.0154, 0.0552], ["O", 0.6396, 0.246, 0.0918], ["O", 0.9507, 0.2569, 0.7468], ["In", 0.7037, 0.9091, 0.9301], ["Ca", 0.7657, 0.2133, 0.4297], ["O", 0.527, 0.6468, 0.1664], ["O", 0.125, 0.9991, 0.0966], ["Ca", 0.321, 0.363, 0.2983], ["In", 0.2319, 0.9641, 0.9559], ["In", 0.2619, 0.8697, 0.4246], ["In", 0.288, 0.4846, 0.772], ["O", 0.9442, 0.3088, 0.4303], ["Ca", 0.5336, 0.4099, 0.5419], ["O", 0.951, 0.8592, 0.2937], ["O", 0.5705, 0.6189, 0.5019], ["In", 0.6337, 0.1448, 0.7627], ["In", 0.9456, 0.1398, 0.6162], ["Ca", 0.1393, 0.5861, 0.2719], ["O", 0.1015, 0.2207, 0.6004], ["In", 0.1263, 0.2291, 0.78], ["O", 0.2828, 0.302, 0.8017], ["O", 0.9004, 0.0871, 0.9759], ["O", 0.7751, 0.8224, 0.0798], ["O", 0.5945, 0.7732, 0.9348], ["O", 0.2918, 0.6204, 0.1595], ["O", 0.7564, 0.178, 0.6205], ["O", 0.7762, 0.8116, 0.5668], ["O", 0.7271, 0.4036, 0.4975], ["O", 0.3034, 0.688, 0.7663], ["O", 0.3029, 0.5069, 0.9443], ["O", 0.2828, 0.0699, 0.6617], ["O", 0.592, 0.9832, 0.5131], ["In", 0.4236, 0.5369, 0.0729], ["In", 0.9555, 0.0231, 0.3418], ["O", 0.7897, 0.0482, 0.2562], ["In", 0.7019, 0.9002, 0.22], ["In", 0.0516, 0.1667, 0.0807], ["In", 0.4974, 0.1275, 0.0504], ["O", 0.3309, 0.1108, 0.9767], ["O", 0.6, 0.2046, 0.3631], ["In", 0.8644, 0.7985, 0.7158], ["In", 0.6629, 0.674, 0.0664], ["O", 0.8003, 0.6425, 0.7697], ["O", 0.8998, 0.4671, 0.6446], ["O", 0.132, 0.0704, 0.8504], ["O", 0.3361, 0.8222, 0.9923], ["O", 0.1113, 0.8444, 0.8904], ["O", 0.4361, 0.369, 0.1124], ["O", 0.1653, 0.4443, 0.3858], ["O", 0.8639, 0.4356, 0.9287], ["Ca", 0.7613, 0.5953, 0.5712], ["In", 0.079, 0.308, 0.3108], ["O", 0.2736, 0.9015, 0.2499], ["O", 0.4347, 0.961, 0.7867], ["In", 0.1101, 0.8551, 0.2151], ["O", 0.3618, 0.0242, 0.4444], ["Ca", 0.6082, 0.3569, 0.935], ["O", 0.2303, 0.2196, 0.3773], ["In", 0.5074, 0.062, 0.3527], ["Ca", 0.9886, 0.7793, 0.4724], ["In", 0.9881, 0.9795, 0.8606], ["Ca", 0.5985, 0.8034, 0.4517], ["O", 0.0767, 0.2782, 0.9457], ["O", 0.052, 0.7166, 0.1274], ["O", 0.1167, 0.9812, 0.4437], ["O", 0.6901, 0.9807, 0.7707], ["Ca", 0.8752, 0.6891, 0.252], ["In", 0.8597, 0.4402, 0.1087], ["O", 0.8678, 0.0558, 0.4834], ["In", 0.6337, 0.6036, 0.8091], ["In", 0.1331, 0.7125, 0.7637], ["O", 0.825, 0.6112, 0.0802]]}, "structure_after_r2scan": {"lattice_angstrom": [[11.793, -0.356, 0.212], [-0.356, 11.832, 0.259], [0.212, 0.259, 12.122]], "sites_fractional": [["Ca", 0.0697, 0.4152, 0.5537], ["O", 0.5311, 0.8923, 0.2873], ["O", 0.7256, 0.4427, 0.2413], ["O", 0.8838, 0.8462, 0.8795], ["O", 0.025, 0.743, 0.6494], ["O", 0.1723, 0.2787, 0.1633], ["Ca", 0.2136, 0.6714, 0.9919], ["Ca", 0.5937, 0.5682, 0.3268], ["O", 0.9953, 0.1503, 0.262], ["In", 0.4216, 0.665, 0.6108], ["O", 0.72, 0.2546, 0.8308], ["O", 0.9705, 0.4528, 0.2335], ["In", 0.7445, 0.9828, 0.6088], ["In", 0.7693, 0.3452, 0.6769], ["In", 0.7426, 0.1446, 0.1582], ["O", 0.6291, 0.4509, 0.7213], ["O", 0.4921, 0.1915, 0.8853], ["In", 0.438, 0.9991, 0.5942], ["In", 0.85, 0.4432, 0.3748], ["O", 0.0462, 0.6377, 0.8842], ["In", 0.9489, 0.7345, 0.9931], ["Ca", 0.2573, 0.1033, 0.2257], ["O", 0.1112, 0.4497, 0.7413], ["O", 0.7052, 0.734, 0.3154], ["Ca", 0.4117, 0.7972, 0.1616], ["In", 0.3536, 0.1501, 0.7714], ["O", 0.1634, 0.7373, 0.3649], ["O", 0.4918, 0.1847, 0.6461], ["O", 0.4463, 0.158, 0.2208], ["O", 0.5312, 0.7253, 0.7316], ["O", 0.8732, 0.2538, 0.0958], ["O", 0.5818, 0.548, 0.9557], ["In", 0.9495, 0.5177, 0.7995], ["O", 0.4904, 0.4005, 0.3648], ["In", 0.4681, 0.8303, 0.8507], ["In", 0.2051, 0.1083, 0.5085], ["O", 0.9388, 0.9847, 0.6961], ["O", 0.395, 0.819, 0.5285], ["O", 0.3694, 0.4978, 0.6314], ["In", 0.5632, 0.3226, 0.2289], ["Ca", 0.2724, 0.3101, 0.006], ["O", 0.8979, 0.6066, 0.4191], ["In", 0.8744, 0.2467, 0.9142], ["O", 0.6383, 0.0183, 0.0717], ["O", 0.6325, 0.2613, 0.0783], ["O", 0.941, 0.2507, 0.7499], ["In", 0.7413, 0.9374, 0.9449], ["Ca", 0.7552, 0.2075, 0.4476], ["O", 0.5377, 0.6488, 0.1604], ["O", 0.1082, 0.0015, 0.1023], ["Ca", 0.317, 0.3643, 0.3017], ["In", 0.2347, 0.9765, 0.973], ["In", 0.2748, 0.8705, 0.4108], ["In", 0.2802, 0.4913, 0.7796], ["O", 0.9372, 0.3074, 0.4462], ["Ca", 0.5201, 0.4033, 0.5593], ["O", 0.9583, 0.8454, 0.3001], ["O", 0.5675, 0.6188, 0.5097], ["In", 0.609, 0.1304, 0.7643], ["In", 0.9455, 0.1491, 0.6138], ["Ca", 0.1379, 0.5833, 0.2629], ["O", 0.1112, 0.2229, 0.6043], ["In", 0.1165, 0.264, 0.7829], ["O", 0.2889, 0.3063, 0.8084], ["O", 0.8839, 0.0675, 0.9569], ["O", 0.7881, 0.8202, 0.0841], ["O", 0.6108, 0.7997, 0.942], ["O", 0.2965, 0.6281, 0.1505], ["O", 0.7513, 0.1707, 0.6287], ["O", 0.7758, 0.8122, 0.5747], ["O", 0.7188, 0.3974, 0.5033], ["O", 0.2946, 0.6856, 0.7641], ["O", 0.304, 0.5075, 0.9469], ["O", 0.2781, 0.0488, 0.6478], ["O", 0.5992, 0.9957, 0.5078], ["In", 0.4259, 0.5428, 0.0687], ["In", 0.9455, 0.0068, 0.3488], ["O", 0.7885, 0.0151, 0.2647], ["In", 0.6924, 0.8796, 0.2143], ["In", 0.0377, 0.1682, 0.094], ["In", 0.498, 0.1305, 0.0522], ["O", 0.3229, 0.1129, 0.0356], ["O", 0.6494, 0.1875, 0.3063], ["In", 0.8747, 0.8026, 0.7151], ["In", 0.6735, 0.6734, 0.0477], ["O", 0.8047, 0.6404, 0.7653], ["O", 0.8976, 0.4707, 0.6448], ["O", 0.1654, 0.0905, 0.8486], ["O", 0.3458, 0.837, 0.9825], ["O", 0.1173, 0.8592, 0.8972], ["O", 0.4256, 0.3775, 0.1241], ["O", 0.1626, 0.4426, 0.3816], ["O", 0.8555, 0.4247, 0.9282], ["Ca", 0.7655, 0.5926, 0.5671], ["In", 0.0694, 0.3035, 0.3143], ["O", 0.2824, 0.9082, 0.2356], ["O", 0.4508, 0.9849, 0.7722], ["In", 0.1144, 0.8533, 0.2142], ["O", 0.3662, 0.0318, 0.4328], ["Ca", 0.601, 0.36, 0.9156], ["O", 0.2162, 0.2125, 0.3728], ["In", 0.5207, 0.0562, 0.3412], ["Ca", 0.0071, 0.767, 0.4678], ["In", 0.0063, 0.9964, 0.8532], ["Ca", 0.6079, 0.805, 0.4585], ["O", 0.0601, 0.2697, 0.9504], ["O", 0.0606, 0.7152, 0.1224], ["O", 0.1177, 0.9653, 0.4367], ["O", 0.6919, 0.979, 0.7791], ["Ca", 0.8698, 0.6863, 0.2459], ["In", 0.8544, 0.433, 0.1051], ["O", 0.8683, 0.0579, 0.4895], ["In", 0.6326, 0.6068, 0.7958], ["In", 0.1417, 0.7533, 0.7643], ["O", 0.8329, 0.6078, 0.0707]]}, "run_times": ["r²SCAN and HSE06 on the channel's crystal in our DFT code (8 atoms): 8 s on 16 vCPUs (Intel Xeon).", "melt, quench and vibrations of the glass with PET-MAD, 6 runs (115 atoms): 1,705 to 2,673 s each on 4 vCPUs (AMD EPYC).", "r²SCAN relaxation of the glass in our DFT code, 6 runs (115 atoms): 156 to 568 s each on 16 vCPUs (Intel Xeon).", "levels of the glass in our DFT code, once with HSE06 and twice with dielectric-dependent PBE0, 6 runs (115 atoms): 497 to 1,709 s each on 16 vCPUs (Intel Xeon).", "melt and quench of the insulator on the channel with PET-MAD, 10 runs (288 atoms): 1,103 to 1,946 s each on 16 vCPUs (AMD EPYC).", "r²SCAN relaxation of the stack in our DFT code, 10 runs (384 atoms): 198 to 537 s each on 16 vCPUs (AMD EPYC, Intel Xeon)."]}